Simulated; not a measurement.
{"formula": "BiMnGeO5", "space_group": "C2/c", "property": "altermagnetism and spin splitting", "method": {"name": "r²SCAN+U (U = 1.7 eV on Mn)", "program": "dft", "known_error": "Its classing of a given order agreed with a second analysis for all 137 antiferromagnets in our tests, so it is as sure as the calculated order and structure."}, "notes": ["The values leave out spin–orbit coupling.", "The remaining notes are on the crystal's structure and ground state.", "In our tests on oxides, the gap in r²SCAN with a U missed measured ones by 0.5 eV on average, and was about as often too wide as too narrow.", "r²SCAN+U can choose the wrong magnetic order, or give one to a crystal that really has none."], "structure": {"cell": {"a": 6.609, "b": 9.536, "c": 6.959, "beta": 113.32}, "sites": [["Bi", "4e", 0, 0.3063, 0.25], ["Mn", "4a", 0, 0, 0], ["Ge", "4e", 0, 0.6619, 0.25], ["O", "4e", 0, 0.0797, 0.25], ["O", "8f", 0.1079, 0.2287, 0.6084], ["O", "8f", 0.1966, 0.4447, 0.9354]], "relaxed_in": "r²SCAN+U (U = 1.7 eV on Mn)", "starting_structure": "a calculated one from the Alexandria database"}, "values": {"is_altermagnet": false, "largest_spin_moment_within_a_sphere_μB": 3.33, "best_other_order_less_best_altermagnet_meV_per_magnetic_atom": -11}, "ground_state": {"method": "r²SCAN+U", "program": "dft", "energy_above_hull_meV_per_atom": 16, "magnetic_order": "antiferromagnetic"}, "notes_on_the_results": {"notes": ["In the calculated order, spins are parallel out to 3.48 Å, and opposed in all of the Mn–Mn pairs at 5.80 Å and in all at 6.05 Å. The real crystal's pattern can be another.", "It isn't an altermagnet, since a translation takes one spin's atoms to the other's, which makes the two spins' bands the same at every k-point. Of the orders that were searched, the best altermagnet lies 11 meV per Mn higher. That compares the best order of each sort on the structure and k-points of the search's rougher runs, and so leaves out what each gains by relaxing."]}}